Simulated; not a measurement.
{"formula": "SrSiN2", "space_group": "P2_1/c", "property": "point defect", "of": {"defect": "Si on N's site", "site": ["N", "4e", 0.2819, 0.7274, 0.1188]}, "method": {"name": "HSE06 supercell at one k-point, with the atoms held where r²SCAN left them after a search in PBEsol, and corrected for its size", "program": "VASP 6.6.1, with our DFT code for the band gap and the permittivities, and pydefect 0.10.1 for the correction", "known_error": "This sort of defect wasn't checked systematically, but donors' levels deeper than 0.1 eV were 0.3 eV from measured ones on average, and anion vacancies' 0.5 eV."}, "notes": ["Only the nearest neighbours are listed, so longer bonds may be left out.", "The remaining notes are on the crystal's structure and ground state.", "The gap in r²SCAN is typically 20 to 30% too narrow, by our tests."], "caution": "Some of these results are doubtful; see the notes after them.", "structure": {"cell": {"a": 5.995, "b": 7.273, "c": 5.509, "beta": 113.49}, "sites": [["Sr", "4e", 0.1617, 0.0707, 0.3241], ["Si", "4e", 0.3926, 0.6413, 0.4343], ["N", "4e", 0.2819, 0.7274, 0.1188], ["N", "4e", 0.2932, 0.0899, 0.9162]], "relaxed_in": "r²SCAN", "starting_structure": "a measured one from the Crystallography Open Database"}, "values": {"host_band_gap_eV": 4.08, "stable_charges": [3, 0, -1], "further_charges_may_be_stable": true, "transition_levels": [{"charges": "+3/0", "above_valence_band_eV": 0.88, "below_conduction_band_eV": 3.2}, {"charges": "0/-1", "above_valence_band_eV": 1.73, "below_conduction_band_eV": 2.34}]}, "ground_state": {"method": "r²SCAN", "program": "our DFT code", "energy_above_hull_meV_per_atom": 0, "magnetic_order": "none"}, "notes_on_the_results": {"notes": ["Charges from +3 to −1 were calculated, in a supercell of 64 atoms whose images lie 9.6 Å apart. There, at one mean-value k-point, away from Γ, VASP relaxed 15 defect structures with PBEsol, and then, with r²SCAN, the best at each charge that the defect held. A relaxation stops, often at its first step in the second functional, once it is predicted to gain under 4 meV more in the first or 8 meV in the second, and that gain is counted. One that runs out of steps may have up to 50 meV left. The size correction (after Kumagai and Oba) uses a static permittivity of 13.7 to 16.0 by axis. Of two sites it is on the one that is lowest at a charge of −1, by 0.27 eV in PBEsol. Its other charges were started only there, and on another site its levels may differ.", "VASP then ran HSE06 on five of the defect's structures and on the perfect cell, with the atoms held. Those are the states that were stable in r²SCAN or might become so, and the hybrid hasn't tested any other charge. The valence-band top is the perfect cell's highest level, moved by r²SCAN's step from its k-point to the true top, and the gap of 4.1 eV is HSE06's by our DFT code.", "As the Fermi level rises through the gap, the defect's charge seems to go from +3 to 0, then −1. (+3/0) lies 0.88 eV above the valence-band top and 3.20 eV below the conduction-band bottom. It takes more than one electron at once (negative U), and there the charge +2 lies 0.54 eV higher and +1 lies 0.08 eV higher. (0/−1) lies 1.73 eV above the valence-band top and 2.34 eV below the conduction-band bottom.", "Counting from the valence-band top, the study from r²SCAN's energies, in the same gap, has (+3/+1) at 0.90 eV; (+1/0) at 0.90 eV; (0/−1) at 1.86 eV.", "At a charge of −1, it has 2 Si at 2.18 to 2.21 Å and 3 Sr at 2.77 to 3.14 Å, where N had 2 Si at 1.71 Å and 3 Sr at 2.63 to 3.16 Å, and lies 0.5 Å off the site, and one Sr atom has moved 0.7 Å away from the defect's site. At a charge of 0, with one unpaired electron and 49% of the atoms' spin on one Si, it has 2 Si at 2.22 Å and 3 Sr at 2.82 to 3.08 Å, where N had 2 Si at 1.71 Å and 3 Sr at 2.63 to 3.16 Å, and lies 0.4 Å off the site, and 2 N atoms have moved 0.6 to 0.7 Å off their sites. At a charge of +3, it has 2 N at 1.86 to 1.96 Å, where N had 2 Si at 1.71 Å (of which 2 Si are now 2.56 to 2.62 Å away), and lies 1.7 Å off the site.", "The study in r²SCAN has these doubts, which the hybrid hasn't tested. A separate search, for the crystal's doping limits, found this defect lower, with a formation energy at the valence-band top of 0.02 eV at a charge of +5, 0.37 eV at +4, 1.11 eV at +3, 2.30 eV at +2 and 3.18 eV at +1, though perhaps on another site. So a stable charge or a level may be missing or wrong here.", "HSE06 often makes so wide a gap too narrow, by a few tenths of an eV or, in the widest, by over 2 eV, so levels may lie further from one edge or both than is given, and one just inside the true gap may be missed."]}, "run_times": {"this_property": ["Our DFT code, r²SCAN single point (16 atoms, 48 k-points): 7 s on 4 vCPUs (AMD EPYC).", "Our DFT code, HSE06 single point with band energies (16 atoms, 24 k-points, bands at 3 k-points): 47 s on 16 vCPUs (AMD EPYC).", "Our DFT code, r²SCAN single point with band energies (16 atoms, 90 k-points, bands at 4 k-points): 13 s on 4 vCPUs (AMD EPYC).", "Our DFT code, r²SCAN DFPT Γ-point phonons, permittivity and Born charges with their ground state (16 atoms, 48 k-points, further k-points of its own for the field's response): 28 s on 16 vCPUs (AMD EPYC).", "pydefect, finite-size charge corrections, 20 runs: 2 to 3 s each on 4 vCPUs (AMD EPYC), summing to 44 s.", "Its runs, timed or not, include those on the perfect crystal, and the semilocal search for the defect's structures."]}}